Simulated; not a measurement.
{"formula": "Y3Co2Ge3", "space_group": "Cmcm", "property": "vacancy", "of": {"defect": "Ge vacancy", "site": ["Ge", "8f", 0, 0.122, 0.0411], "charge": 0}, "method": {"name": "r²SCAN supercell, relaxed in a fixed cell", "program": "dft", "known_error": "In 25 pure metals the vacancy's energy was 0.3 eV from the measured one on average and up to 1.1 eV off; no alloy or metallic compound was checked, and of magnetic compounds only two oxides, whose O vacancies were 0.3 and 0.9 eV too high."}, "notes": ["It is in an antiferromagnetic supercell of 96 atoms that repeats every 10.5 Å.", "In the compound the chemical potential of Ge is at most its element's, and wherever it is lower, the vacancy costs less by as much.", "An element's sites are numbered in the order in which the structure lists them.", "The remaining notes are on the crystal's structure and ground state.", "r²SCAN puts the magnetic metals Cr, Fe and Co too low in energy beside many of their compounds, so one that has been made can seem unstable, most of all where that element is among its competing phases.", "r²SCAN can give a metal moments that are too large, or that the real one lacks, and can choose the wrong order."], "structure": {"cell": {"a": 4.191, "b": 10.47, "c": 13.938}, "sites": [["Y", "4c", 0, 0.1367, 0.25], ["Y", "8f", 0, 0.4157, 0.1096], ["Co", "8f", 0, 0.29, 0.5867], ["Ge", "4c", 0, 0.8336, 0.25], ["Ge", "8f", 0, 0.122, 0.0411]], "relaxed_in": "r²SCAN", "starting_structure": "a calculated one from the Materials Cloud three-dimensional crystals database, as copied in the data set Massive Atomic Diversity"}, "values": {"formation_energy_with_its_atom_put_in_its_element_eV": 2.83, "the_same_with_no_atom_moved_eV": 3.3, "element_as": "Ge (space group Fd-3m)", "change_of_net_moment_muB": 1.2}, "ground_state": {"method": "r²SCAN", "program": "dft", "energy_above_hull_meV_per_atom": 11, "magnetic_order": "antiferromagnetic"}, "notes_on_the_results": {"notes": ["Of the sites that DFT relaxed, the cheapest is Ge2.", "Relaxing moves the nearest atoms: 3 Co by 0.11 to 0.42 Å outwards; 1 Ge by 0.02 Å inwards.", "A learned potential (PET-OMat) gave DFT its first guesses, and found no other low minimum by pushing the atoms around this vacancy. From the undistorted crystal, DFT reached the same energy. Also relaxed: Ge1, 0.71 eV higher (its largest move is Y's 0.21 Å). That comparison is only on the relaxation's coarser k-points."]}, "run_times": {"this_property": ["The learned potential PET-OMat, relaxations of a supercell with a vacancy (95 atoms, 2 defect positions): 1.9 min on 16 vCPUs (AMD EPYC).", "r²SCAN relaxation in a fixed cell, 4 runs (12 k-points, spin-polarised): from 3.1 min (96 atoms, 4 steps) to 16 min (95 atoms, 7 steps) on 16 vCPUs, summing to 30 min.", "r²SCAN single point, 5 runs (spin-polarised): from 33 s (32 atoms, 36 k-points) to 38 min (95 atoms, 72 k-points) on 16 vCPUs (Intel Xeon), summing to 52 min.", "Together these used 22 vCPU-hours.", "Its runs, timed or not, include those on the perfect crystal, but not any shared ones behind its element's energy."]}}